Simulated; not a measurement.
{"formula": "Ba7Sb4O", "space_group": "C2/m", "property": "orbital make-up of the electronic states", "method": {"name": "r²SCAN+rVV10, with Löwdin's projections of the states", "program": "our DFT code", "known_error": "In our tests on 61 crystals, our DFT code and VASP agreed within 0.05 eV on a centre and 1 point on a share nine times in ten, but another choice of orbitals often changes a share by 10 to 60% of itself, and typically moves a centre by 0.1 eV, or by 0.3 for an early metal's d and 0.7 for a metal's p."}, "notes": ["Our DFT code projects the states on free atoms' orbitals, made orthogonal by Löwdin's method, and our own script averages over energy, so counts and shares are approximate.", "A shell's centre is the mean energy of the middle 80% of its filled states, over all its element's atoms, and its marks are the means around their 10% and 90% points. Its count includes its share of the bonds, so a formally empty shell has one too.", "What a shell has below the lowest energy that is counted, as in the 2s bands of N, O and F, is left out, so its count can be short.", "Energies are from the valence-band top, and states are counted down to −12 eV, or −17 for Ba 5p and Sb 5s. A shell may have gaps between its marks, so its centre is a mean and needn't be a level. Weight in a distant band can pull a mark far out, and the centre too.", "The shares of the highest filled and the lowest empty state are means over any states that are degenerate with them. Those within 0.3 eV can differ, since a flatter band nearby can outweigh that state.", "The rest of the states lies in shells that aren't named, such as most elements' outer s, or in no orbital, as between the atoms. Most metals' empty p shells aren't projected on, so their neighbours' counts and shares take in part of that weight.", "The empty d shell of Ba is projected on for the shares, and not for the counts.", "The d shell of Ba is wide enough to take in part of the neighbours' states, so its weight in the filled states can be too high.", "These states are calculated without spin–orbit coupling, which would split Ba 5p and Sb 5p.", "The remaining notes are on the crystal's structure and ground state.", "The gap in r²SCAN+rVV10 is typically 20 to 30% too narrow, by our tests."], "structure": {"cell": {"a": 18.026, "b": 5.741, "c": 12.32, "beta": 127.79}, "sites": [["Ba", "2a", 0, 0, 0], ["Ba", "4i", 0.1411, 0, 0.5372], ["Ba", "4i", 0.2906, 0, 0.1388], ["Ba", "4i", 0.4304, 0, 0.7596], ["Sb", "4i", 0.0808, 0, 0.7863], ["Sb", "4i", 0.2219, 0, 0.3361], ["O", "2b", 0, 0.5, 0]], "relaxed_in": "r²SCAN+rVV10", "starting_structure": "a calculated one from the Alexandria database"}, "values": {"filled_shells": {"Ba 5p": {"electrons_per_atom": 5.9, "centre_eV": -13.31, "lower_mark_eV": -13.7, "upper_mark_eV": -12.7}, "Sb 5s": {"electrons_per_atom": 1.8, "centre_eV": -7.63, "lower_mark_eV": -8.0, "upper_mark_eV": -7.5}, "Sb 5p": {"electrons_per_atom": 4.9, "centre_eV": -0.82, "lower_mark_eV": -1.5, "upper_mark_eV": -0.2}, "O 2p": {"electrons_per_atom": 5.3, "centre_eV": -2.2, "lower_mark_eV": -2.6, "upper_mark_eV": -1.9}}, "shares_within_0.3_eV_of_the_valence_band_top_percent": {"Sb 5p": 70, "Ba 5d": 23, "O 2p": 1, "Sb 5s": 1, "the rest": 5}, "shares_within_0.3_eV_of_the_conduction_band_bottom_percent": {"Ba 5d": 86, "Sb 5p": 3, "O 2p": 1, "Sb 5s": 1, "the rest": 9}, "shares_of_the_highest_filled_state_percent": {"Sb 5p": 73, "Ba 5d": 23, "the rest": 4}, "shares_of_the_lowest_empty_state_percent": {"Ba 5d": 88, "Sb 5p": 3, "Sb 5s": 1, "the rest": 9}}, "ground_state": {"method": "r²SCAN+rVV10", "program": "our DFT code", "energy_above_hull_meV_per_atom": 106, "magnetic_order": "none"}, "notes_on_the_results": {"notes": ["The highest energy at which Ba 5p holds most of the states is −12.17 eV, and the next band begins 4.05 eV above that."]}, "run_times": {"this_property": ["Our DFT code, r²SCAN+rVV10 single point with density of states, 2 runs (12 atoms, 5×5×5 k-mesh, 11×11×11 k-mesh for the density of states): 2.0 to 2.6 min each on 16 vCPUs (AMD EPYC).", "Of these, the runs added for the analysis of the shells (methods run: r²SCAN+rVV10) used 33 vCPU-minutes.", "Of these, the runs added for the analysis of the band edges (methods run: r²SCAN+rVV10) used 42 vCPU-minutes.", "A calculation may also rest on runs that weren't added for it."]}}